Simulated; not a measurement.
{"formula": "LaMg3Zn2", "space_group": "C2/m", "property": "surface energy and work function", "of": {"face": "(8 0 -1)", "termination": "LaMgZn, with Mg4Zn2 at 0.22 Å beneath it as cut"}, "method": {"name": "r²SCAN on a slab", "program": "dft", "known_error": "In our r²SCAN tests, work functions were 0.2 eV too low on average and up to 0.7 (37 faces of 16 crystals), and five elements' mean surface energies within 21% of measurement; compounds' are untested."}, "notes": ["The surface stress is rough: in our test on one face of a metal, it went from 0.8 to 1.9 N/m with the mesh and the thickness.", "The cut breaks 10.3 La–Zn (3.26 to 3.42 Å), 10.3 Mg–Mg (2.96 to 3.43 Å), 8.9 Mg–Zn (2.72 to 2.85 Å) and 7.4 La–Mg (3.58 to 3.76 Å) bonds per nm², for the two new faces together.", "The slab is bare and stoichiometric. A learned potential (PET-OMat) chose its cut and starting positions, from which r²SCAN relaxed it. A reconstruction may have been missed, and no other thickness was tried."], "caution": "Some of these results are doubtful; see the notes after them.", "values": {"surface_energy_J_per_m2": 0.99, "work_function_eV": 3.49, "tensile_surface_stress_averaged_over_directions_N_per_m": 0.2, "outer_atoms_move_out_from_slab_middle_A": {"Mg": -0.13, "Zn": -0.3, "La": -0.37}}, "structure": {"cell": {"a": 16.655, "b": 4.505, "c": 8.205, "beta": 116.62}, "sites": [["La", "4i", 0.148, 0, 0.0658], ["Mg", "4i", 0.0445, 0, 0.3712], ["Mg", "4i", 0.3144, 0, 0.5519], ["Mg", "4i", 0.4006, 0, 0.3036], ["Zn", "4i", 0.2007, 0, 0.7143], ["Zn", "4i", 0.4806, 0, 0.841]], "relaxed_in": "r²SCAN", "starting_structure": "a calculated one from the Alexandria database", "slab": {"atoms": 72, "thickness_A": 12.2, "surface_cell": {"a": 4.51, "b": 30.11, "gamma": 85.7}}}, "ground_state": {"method": "r²SCAN", "program": "dft", "energy_above_hull_meV_per_atom": 31, "magnetic_order": "none"}, "notes_on_the_results": {"notes": ["Another cut of this face, which the learned potential puts about as low or lower, wasn't calculated to the end or failed a check."]}, "run_times": {"this_property": ["The learned potential PET-OMat, first guess at the structure, which DFT may not use (12 atoms): 16 s on 4 vCPUs (AMD EPYC).", "The learned potential PET-OMat, screening and relaxations of candidate slabs, 3 runs (at most 112 atoms): from 33 s (1 face) to 5.4 min (17 faces) on 16 vCPUs (AMD EPYC), summing to 7.4 min.", "r²SCAN relaxation in a fixed cell, 4 runs (cell with vacuum): from 51 s (60 atoms, 15 k-points, 5 steps) to 6.6 min (72 atoms, 16 k-points, 6 steps) on 16 vCPUs, summing to 15 min.", "r²SCAN single point, 7 runs: from 29 s (12 atoms, 864 k-points) to 1.9 min (72 atoms, 24 k-points, cell with vacuum) on 16 vCPUs, summing to 8.0 min.", "Together these used 8.2 vCPU-hours.", "These runs were for 4 cuts of its faces together."]}}